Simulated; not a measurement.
{"formula": "Ba8V7O22", "space_group": "C2/m", "property": "a calculation that gave no result", "of": {"calculation": "the vibrations' shifts with pressure"}, "method": {"name": "the vibrations' shifts with pressure, for the crystal as relaxed in r²SCAN+U (U = 1 eV on V)", "program": "dft"}, "notes": ["The remaining notes are on the crystal's structure and ground state.", "In our tests on oxides, the gap in r²SCAN with a U missed measured ones by 0.5 eV on average, and was about as often too wide as too narrow.", "r²SCAN+U can choose the wrong magnetic order, or give one to a crystal that really has none.", "With a U, an order of the d orbitals can distort a crystal far more than it really does."], "caution": "The crystal's structure or ground state is in some doubt; see the notes after the results.", "structure": {"cell": {"a": 10.033, "b": 5.775, "c": 19.443, "beta": 100.34}, "sites": [["Ba", "4i", 0.1198, 0, 0.3157], ["Ba", "4i", 0.1808, 0, 0.5435], ["Ba", "4i", 0.3171, 0, 0.9526], ["Ba", "4i", 0.391, 0, 0.1674], ["V", "2a", 0, 0, 0], ["V", "4i", 0.046, 0, 0.1339], ["V", "4i", 0.2549, 0, 0.7679], ["V", "4i", 0.4626, 0, 0.3963], ["O", "4i", 0.0992, 0, 0.7998], ["O", "4i", 0.1713, 0, 0.0615], ["O", "4i", 0.2558, 0, 0.68], ["O", "4i", 0.3174, 0, 0.4317], ["O", "4i", 0.4113, 0, 0.3083], ["O", "8j", 0.0532, 0.2258, 0.934], ["O", "8j", 0.0545, 0.2561, 0.4241], ["O", "8j", 0.1495, 0.2509, 0.1921]], "relaxed_in": "r²SCAN+U (U = 1 eV on V)", "starting_structure": "a measured one from the Crystallography Open Database"}, "ground_state": {"method": "r²SCAN+U", "program": "dft", "energy_above_hull_meV_per_atom": 0, "magnetic_order": "ferromagnetic", "kind_of_order_is_decided_in_this_method": false}, "notes_on_the_results": {"notes": ["It was stopped before it finished.", "The remaining notes are on the crystal's structure and ground state.", "The crystal's relaxation began in space group R-3m with 37 atoms in the primitive cell, and didn't keep that symmetry.", "The lowest calculated mixture of competing phases rests on the fitted energy of V, with which that metal's compounds are usually off by 0.1 eV for each of its atoms, and seldom by over 0.3. Alloys and other metal-rich compounds of V are left out in r²SCAN+U, and one of them might lower the mixture.", "The magnetic order is undecided, since the lowest states are too close to rank with confidence.", "The gap depends on the order: in r²SCAN+U and on the same k-points, another state, with opposed spins and no net moment, has a gap that is 0.06 eV wider."]}, "run_times": {"this_calculation": ["r²SCAN+U relaxation in a fixed cell, 9 runs (74 atoms, 42 k-points, spin-polarised): from 4.1 min (3 steps) to 17 min (7 steps) on 16 vCPUs (AMD EPYC), summing to 93 min.", "r²SCAN+U finite-difference Γ-point phonons with their ground state, unfinished (74 atoms, 42 k-points, spin-polarised): 20 h on 16 vCPUs (AMD EPYC).", "Together these used 345 vCPU-hours."]}}